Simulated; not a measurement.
{"formula": "Rb3FeBr5", "space_group": "Ibam", "property": "orbital make-up of the electronic states", "method": {"name": "r²SCAN+U+rVV10 (U = 2.5 eV on Fe), with Löwdin's projections of the states", "program": "our DFT code", "known_error": "In our tests on eleven compounds of Cr to Ni, VASP's U, which acts on other orbitals than our DFT code's, gave the d states 1 to 9 points more of the valence edge, in one made the lowest empty state another band's, and moved the d states' centre up by up to 0.4 eV and the anion's p down by up to 0.6 in the five where those were compared, while another choice of orbitals often changes a share by 10 to 60% of itself."}, "notes": ["Our DFT code projects the states on free atoms' orbitals, made orthogonal by Löwdin's method, and our own script averages over energy, so counts and shares are approximate.", "A shell's centre is the mean energy of the middle 80% of its filled states, over all its element's atoms, and its marks are the means around their 10% and 90% points. Its count includes its share of the bonds, so a formally empty shell has one too.", "Energies are from the valence-band top, and states are counted down to −12 eV, or −17 for Rb 4p and Br 4p. A shell may have gaps between its marks, so its centre is a mean and needn't be a level. Weight in a distant band can pull a mark far out, and the centre too.", "The U lowers the filled states of the shell that it acts on and raises the empty ones, so these figures depend on its size.", "The shares of the highest filled and the lowest empty state are means over any states that are degenerate with them. Those within 0.3 eV can differ, since a flatter band nearby can outweigh that state.", "The rest of the states lies in shells that aren't named, such as most elements' outer s, or in no orbital, as between the atoms. Most metals' empty p shells aren't projected on, so their neighbours' counts and shares take in part of that weight.", "These states are calculated without spin–orbit coupling, which would split Br 4p and Rb 4p.", "The remaining notes are on the crystal's structure and ground state.", "In our tests on five chlorides and bromides, the gap in r²SCAN with a U was up to 1.5 eV too narrow.", "r²SCAN+U+rVV10 can choose the wrong magnetic order, or give one to a crystal that really has none.", "With a U, an order of the d orbitals can distort a crystal far more than it really does."], "caution": "The crystal's structure or ground state is in some doubt; see the notes after the results.", "values": {"filled_shells": {"Rb 4p": {"electrons_per_atom": 6.0, "centre_eV": -9.72, "lower_mark_eV": -9.9, "upper_mark_eV": -9.6}, "Fe 3d": {"electrons_per_atom": 6.2, "centre_eV": -3.71, "lower_mark_eV": -5.0, "upper_mark_eV": -0.5}, "Br 4p": {"electrons_per_atom": 5.7, "centre_eV": -1.69, "lower_mark_eV": -3.1, "upper_mark_eV": -0.5}}, "shares_within_0.3_eV_of_the_valence_band_top_percent": {"Fe 3d": 66, "Br 4p": 33, "the rest": 1}, "shares_within_0.3_eV_of_the_conduction_band_bottom_percent": {"Fe 3d": 88, "Br 4p": 8, "the rest": 5}, "shares_of_the_highest_filled_state_percent": {"Fe 3d": 64, "Br 4p": 35, "the rest": 1}, "shares_of_the_lowest_empty_state_percent": {"Fe 3d": 92, "Br 4p": 5, "the rest": 3}}, "structure": {"cell": {"a": 8.98, "b": 9.099, "c": 15.006}, "sites": [["Rb", "4a", 0, 0, 0.25], ["Rb", "8j", 0.1551, 0.3452, 0], ["Fe", "4b", 0.5, 0, 0.25], ["Br", "4c", 0, 0, 0], ["Br", "16k", 0.1492, 0.3457, 0.3491]], "relaxed_in": "r²SCAN+U+rVV10 (U = 2.5 eV on Fe)", "starting_structure": "a calculated one from the Alexandria database"}, "ground_state": {"method": "r²SCAN+U+rVV10", "program": "our DFT code", "energy_above_hull_meV_per_atom": 2, "magnetic_order": "antiferromagnetic", "kind_of_order_is_decided_in_this_method": false}, "notes_on_the_results": {"notes": ["The highest energy at which Rb 4p holds most of the states is −9.48 eV, and the next band begins 4.40 eV above that.", "The remaining notes are on the crystal's structure and ground state.", "The crystal's relaxation began in space group I4/mcm with 18 atoms in the primitive cell, and didn't keep that symmetry.", "The magnetic order is undecided, since the lowest states are too close to rank with confidence.", "The gap depends on the order: in r²SCAN+U+rVV10 and on the same k-points, another state, with a net moment of 4.0 μB per formula unit, has a gap that is 0.10 eV narrower.", "The electrons with a U may settle in several states, and this is the lowest that a search found in this cell."]}, "run_times": {"this_property": ["Our DFT code, r²SCAN+U+rVV10 single point with density of states (18 atoms, 4×4×4 k-mesh, 8×8×8 k-mesh for the density of states, spin-polarised): 4.5 min on 16 vCPUs (Intel Xeon)."]}}